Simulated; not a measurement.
{"formula": "AlAs", "space_group": "P6_3mc", "property": "elastic stiffness", "method": {"name": "r²SCAN, from the stresses under strains of about 1% with the atoms relaxed, at 0 K", "program": "dft", "known_error": "In our tests of r²SCAN on semiconductors and insulators without moments, the bulk modulus was typically 6% from the measured one (167 crystals), and the shear modulus 4%, mostly too high (57)."}, "notes": ["The constants are the independent ones, in Voigt's notation, with x along a and y in the plane of a and b.", "The first three moduli are a polycrystal's, as Hill's means of Reuss's and Voigt's bounds, and they give the sound speeds and the Debye temperature. The hydrostatic bulk modulus is a single crystal's, in the limit of zero pressure. The minimum conductivity is Cahill's estimate of what vibrations alone would carry in the same solid fully disordered, at high temperature, and isn't the crystal's.", "An elastically stable crystal can still have unstable vibrations.", "The remaining notes are on the crystal's structure and ground state.", "The gap in r²SCAN is typically 20 to 30% too narrow, by our tests."], "structure": {"cell": {"a": 4.007, "c": 6.586}, "sites": [["Al", "2b", "1/3", "2/3", 0], ["As", "2b", "1/3", "2/3", 0.3744]], "relaxed_in": "r²SCAN", "starting_structure": "a calculated one from the Alexandria database"}, "values": {"bulk_modulus_GPa": 75.8, "shear_modulus_GPa": 43.6, "young_modulus_GPa": 110, "poisson_ratio": 0.26, "elastically_stable": true, "elastic_constants_GPa": {"C11": 140, "C12": 51.2, "C13": 34.8, "C33": 161, "C44": 35.8}, "density_g_per_cm3": 3.7, "hydrostatic_bulk_modulus_GPa": 75.8, "bulk_modulus_bounds_GPa": [75.8, 75.8], "shear_modulus_bounds_GPa": [42.7, 44.5], "universal_anisotropy_index": 0.21, "bulk_over_shear_modulus": 1.74, "young_moduli_along_x_y_z_GPa": [118, 118, 148], "linear_compressibilities_along_x_y_z_per_TPa": [4.45, 4.45, 4.29], "longitudinal_sound_speed_km_per_s": 6.02, "transverse_sound_speed_km_per_s": 3.44, "mean_sound_speed_km_per_s": 3.82, "debye_temperature_K": 400, "minimum_lattice_thermal_conductivity_W_per_m_K": 0.89}, "measured": ["Measured on AlAs (sphalerite, F-43m): Debye temperature 417 K.", "Measured on AlAs (F-43m): Debye temperature 416 K (single crystal).", "Measured on AlAs (cubic, F-43m): Debye temperature 417 K (300 K).", "Measured on AlAs (zincblende, F-43m): Poisson's ratio 0.3.", "Measured on AlAs (F-43m): Poisson's ratio 0.27.", "Measured on AlAs (F-43m): Young's modulus 116 GPa.", "Measured on AlAs (zincblende, F-43m): bulk modulus 74 GPa.", "Measured on AlAs (F-43m): bulk modulus 74 GPa (X-ray diffraction in a diamond anvil cell).", "Measured on AlAs (F-43m): density 3.7 g/cm³.", "Measured on AlAs (zincblende, F-43m): density 3.76 g/cm³.", "Measured on AlAs (zincblende, F-43m): density 3.76 g/cm³ (calculated from lattice parameter).", "Measured on AlAs (F-43m): longitudinal speed of sound 5.7 km/s (approximate, derived from GaAs/AlAs superlattice line frequencies with elastic model, along growth axis, Raman folded acoustic phonons).", "Measured on AlAs (F-43m): shear modulus 44 GPa.", "Measured on AlAs (F-43m): shear modulus 42.4 GPa."], "ground_state": {"method": "r²SCAN", "program": "dft", "energy_above_hull_meV_per_atom": 6, "magnetic_order": "none"}, "notes_on_the_results": {"notes": ["The remaining notes are on the crystal's structure and ground state.", "The crystal lies 6 meV per atom above another structure of this formula, a measured one (COD 1540257) in space group F-43m."]}, "run_times": {"this_property": ["r²SCAN relaxation in a fixed cell for the elastic constants, 4 runs (4 atoms, 245 k-points, 3 steps): 8 to 25 s each on 4 vCPUs (AMD EPYC), summing to 59 s."]}}